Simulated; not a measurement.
{"formula": "Nb3Co4B7", "space_group": "Cmcm", "property": "magnetic moments under pressure", "method": {"name": "r²SCAN, from cells of slightly less and more volume with the shape and atoms relaxed, at 0 K", "program": "dft", "known_error": "In our tests of r²SCAN on three strongly magnetic metals, the net moment's fall with pressure was within 12% of the measured one in two of them, but three times too small in YFe₂, and in 29 crystals whose d ln m/d ln V was 1 or more, another meta-GGA found no magnetic order in half, and typically differed by a factor of two in the rest."}, "notes": ["The remaining notes are on the crystal's structure and ground state.", "r²SCAN puts the magnetic metals Cr, Fe and Co too low in energy beside many of their compounds, so one that has been made can seem unstable, most of all where that element is among its competing phases."], "caution": "The crystal's structure or ground state is in some doubt; see the notes after the results.", "structure": {"cell": {"a": 3.181, "b": 18.29, "c": 8.842}, "sites": [["Nb", "4c", 0, 0.1985, 0.25], ["Nb", "8f", 0, 0.0808, 0.555], ["Co", "4c", 0, 0.0419, 0.25], ["Co", "4c", 0, 0.3438, 0.25], ["Co", "8f", 0, 0.301, 0.5058], ["B", "4c", 0, 0.4549, 0.25], ["B", "8f", 0, 0.2101, 0.6449], ["B", "8f", 0, 0.3901, 0.6477], ["B", "8f", 0, 0.4845, 0.5933]], "relaxed_in": "r²SCAN", "starting_structure": "a measured one from the Crystallography Open Database"}, "values": {"log_moment_slope_with_log_volume": 5.23, "hydrostatic_bulk_modulus_GPa": 296}, "ground_state": {"method": "r²SCAN", "program": "dft", "energy_above_hull_meV_per_atom": 7, "magnetic_order": "ferromagnetic", "kind_of_order_is_decided_in_this_method": false}, "notes_on_the_results": {"notes": ["With 2% less and more volume (steps of 0.02 in ln V), and the shape and atoms relaxed, in the same magnetic order, the pressure changes by +6.17 and −5.65 GPa, which is a bulk modulus of 296 GPa. Each 1% of volume changes a by 0.34%, b by 0.33% and c by 0.33%.", "The integral of the spin density's size, which is 0.12 μB per atom, changes by −9.50% when squeezed and by +11.43% when stretched, so d ln m/d ln V is 5.23. The net moment changes by −0.098 and +0.109 μB per formula unit.", "The remaining notes are on the crystal's structure and ground state.", "The magnetic order is undecided, since the lowest states are too close to rank with confidence. DFT often gives a metal weak moments that the real one lacks, so this one's may not be real."]}, "run_times": {"this_property": ["r²SCAN relaxation in a fixed cell, 6 runs (28 atoms, 400 k-points, spin-polarised): from 69 s (2 steps) to 2.0 min (4 steps) on 16 vCPUs (AMD EPYC), summing to 10 min."]}}